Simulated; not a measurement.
{"formula": "PbS", "space_group": "Fm-3m", "property": "core-level binding energy in X-ray photoemission", "of": {"line": "S 2p3/2"}, "method": {"name": "HSE06 without the valence electrons' spin–orbit coupling, with a core electron taken out of one atom in a supercell of 32 atoms, and the valence electrons relaxed (ΔSCF)", "program": "dft", "known_error": "In our tests without moments, this calculation in HSE06 missed 25 measured lines of B to Ti by 0.45 eV on average, mostly on the low side."}, "notes": ["The hole leaves the supercell charged. The DFT code adds 0.15 eV for its periodic images, with the electrons' permittivity of 14.4 that it gives in r²SCAN.", "Counted from the valence band's top, an energy tells as much of that top as of the atom's charge, and a spectrum that is counted from the Fermi level would lie higher.", "The energies are the calculation's own, with no measured line to set their scale. In the supercell, the DFT code's search for a lower state of the electrons was off. Satellites, vibrations and surfaces are left out.", "The remaining notes are on the crystal's structure and ground state.", "The ground state's two gaps alone don't show whether spin–orbit coupling has inverted the bands.", "Without spin–orbit coupling, the gap in r²SCAN+rVV10 of a compound of Pb, Bi or Po can be far wider than the real one, as it is in PbTe and Bi₂Te₃.", "With spin–orbit coupling a gap in r²SCAN+rVV10 is usually too narrow, unless the bands are inverted, so it needn't be nearer the real one than the gap without."], "structure": {"cell": {"a": 5.941}, "sites": [["Pb", "4a", 0, 0, 0], ["S", "4b", 0.5, 0.5, 0.5]], "relaxed_in": "r²SCAN+rVV10", "starting_structure": "a measured one from the Crystallography Open Database"}, "values": {"binding_energy_from_the_valence_band_top_eV": 160.51, "counted_from": "the valence band's top"}, "ground_state": {"method": "r²SCAN+rVV10", "program": "dft", "energy_above_hull_meV_per_atom": 0, "magnetic_order": "none"}, "notes_on_the_results": {"notes": ["The same calculation in plain r²SCAN gives 162.72 eV. Part of that difference is the core's own, and alike in all of the element's crystals."]}, "run_times": {"this_property": ["HSE06 single point (2 atoms, 128 k-points): 6 s on 16 vCPUs (AMD EPYC).", "r²SCAN DFPT permittivity and Born charges with their ground state (2 atoms, 9×9×9 k-mesh, 9×9×9 k-mesh for the density and further k-points of its own for the field's response): 21 s on 4 vCPUs (AMD EPYC).", "pydefect, image-charge correction: 2 s on 4 vCPUs (AMD EPYC).", "HSE06 ΔSCF core-level binding energy from a ground state and a spin-polarised core-hole run (32 atoms, 2×2×2 k-mesh): 4.4 min on 16 vCPUs (AMD EPYC).", "r²SCAN+rVV10 single point (2 atoms, 128 k-points): 2 s on 4 vCPUs (AMD EPYC).", "r²SCAN single point (2 atoms, 128 k-points): 4 s on 4 vCPUs (AMD EPYC).", "r²SCAN ΔSCF core-level binding energy from a ground state and a spin-polarised core-hole run (32 atoms, 2×2×2 k-mesh): 16 s on 16 vCPUs (AMD EPYC).", "Together these used 78 vCPU-minutes."]}}